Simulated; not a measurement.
{"series": "Y in place of the oxide's cation at the interface, for monoclinic HfO₂ between electrodes, by the electrode", "what_changes": "the electrode", "about": "These values are gathered from the members' own records, and the series may have further members that aren't given here. A pair of members is compared in the methods that have both. The methods disagree on it if two put it in opposite orders, each by more than any stated margin, and it's otherwise too close to tell if one is within that margin. Signs are counted likewise. A percentage is null where the mean size is within the margin. Agreement between methods doesn't show that they're right.", "quantities": [{"quantity": "the formation energy at the electrode's Fermi level, with atoms from their elements, in eV", "methods_and_checks": ["Plane-wave PAW DFT, with waves that fade out about a cutoff of 510 eV and end at 561, a shifted 2×2×1 k-mesh and 0.2 eV of Gaussian smearing, extrapolated to none. The meta-GGA r²SCAN relaxed all the atoms, and so did the screened hybrid HSE06 for a defect that was put over 3.5 Å into the oxide. The other values, with the meta-GGA LAK's and the GGA PBEsol's, are single points on r²SCAN's structures. Each functional's last run had a search for lower electronic states, and a free spin unless a note says otherwise. A hybrid gives the oxide the widest gap of these, and is the least suited to the metal. Against 10 measured barriers for electrons, in stacks with stoichiometric interfaces, HSE06 was 1.34 eV off on average (42% of their size), mostly too low. That failed our check, as it did no better between like cases than predicting no change. Against 8 measured barriers for electrons, in stacks with oxidised interfaces, HSE06 was 0.80 eV off on average (25% of their size), mostly too low. That failed our check, as it did no better between like cases than predicting no change. A defect's shift of the barrier had the measured sign in 9 of 9 cases in HSE06, as a median over sites, though 7 of those medians were under 0.1 eV. No formation energy or size of a shift was checked. The members also differ in their sites' own bonding. Each stack has its own density, of 6 to 11 × 10¹³ defects per cm², and no energy is corrected to a lone defect."], "members": [{"member": "Mo(110) with 5.6 more O per nm², on the oxide's (010) face, 3.0 Å from the electrode's outer plane at interface 1, in the monoclinic HfO₂, where Hf91 had seven O", "note": "In r²SCAN O79 has left its site, 1.9 Å from the electrode's outer plane at interface 1, for a place 1.7 Å away and 1.3 Å from the electrode's outer plane at interface 1. So the values are of the defect together with that rearrangement. The barrier's shift is this form's, and not the defect's in general. In r²SCAN another form, in which no atom has left its site, is 0.18 eV higher, and at this cell's density shifts it by +0.19 eV instead of +0.05.", "HSE06": -0.18, "LAK": 0.03, "r²SCAN": -0.13, "PBEsol": -0.2}, {"member": "Mo(110), on the oxide's (010) face, 2.6 Å from the electrode's outer plane at interface 1, where Hf84 had five O and one Mo", "HSE06": -0.42, "LAK": -0.26, "r²SCAN": -0.45, "PBEsol": -0.53}, {"member": "TiN(001) with 3.7 more O per nm², on the oxide's (010) face, 2.8 Å from the electrode's outer plane at interface 1, where Hf131 had six O", "HSE06": -0.48, "LAK": -0.28, "r²SCAN": -0.36, "PBEsol": -0.32}, {"member": "TiN(001) with 7.5 more O per nm², on the oxide's (010) face, 3.1 Å from the electrode's outer plane at interface 1, in the monoclinic HfO₂, where Hf130 had seven O", "note": "In r²SCAN the bonding also changed over 5 Å from the defect (N99–Ti103), which is particular to this model, and the bands' shifts include that dipole.", "HSE06": 0.57, "LAK": 0.7, "r²SCAN": 0.62, "PBEsol": 0.58}, {"member": "TiN(001), on the oxide's (010) face, 2.8 Å from the electrode's outer plane at interface 1, where Hf136 had seven O", "note": "The clean oxide has filled states of its own in its gap, 0.6 eV under the Fermi level in r²SCAN. The electrode has drawn O outwards, so that the oxide's outer layers are rebuilt and have O vacancies of their own. ", "HSE06": -1.06, "LAK": -0.88, "r²SCAN": -1.0, "PBEsol": -0.96}, {"member": "Ti₃AlC(001), on the oxide's (001) face, 2.9 Å from the electrode's outer plane at interface 1, where Hf114 had six O", "note": "In PBEsol the oxide's inner atoms hold a little charge at the Fermi level, in the tails of the electrode's states or in states of their own. With a free spin HSE06 makes a false magnet of this electrode (0.12 μB on its average atom), so its values here have no spin.", "HSE06": -1.39, "LAK": -1.05, "r²SCAN": -1.27, "PBEsol": -1.36}], "agreement": {"margin": 0.05, "all methods": {"on_each_member's_sign": {"agree": 5, "disagree": 0, "too_close_to_tell": 1}, "on_each_pair's_order": {"agree": 14, "disagree": 1}}, "LAK against HSE06": {"on_each_member's_sign": {"agree": 5, "disagree": 0, "too_close_to_tell": 1}, "on_each_pair's_order": {"agree": 14, "disagree": 0, "too_close_to_tell": 1}, "mean_difference": 0.203, "mean_absolute_difference_as_percent_of_the_mean_size": 29.8, "mean_absolute_difference_in_changes_between_members_as_percent_of_their_mean_size": 9.8}, "r²SCAN against HSE06": {"on_each_member's_sign": {"agree": 6, "disagree": 0}, "on_each_pair's_order": {"agree": 14, "disagree": 1}, "mean_difference": 0.0617, "mean_absolute_difference_as_percent_of_the_mean_size": 10.5, "mean_absolute_difference_in_changes_between_members_as_percent_of_their_mean_size": 7.8}, "PBEsol against HSE06": {"on_each_member's_sign": {"agree": 6, "disagree": 0}, "on_each_pair's_order": {"agree": 14, "disagree": 1}, "mean_difference": 0.0283, "mean_absolute_difference_as_percent_of_the_mean_size": 10.5, "mean_absolute_difference_in_changes_between_members_as_percent_of_their_mean_size": 13.8}}}, {"quantity": "the shift of the electron barrier at the nearer interface, scaled in proportion to 10¹⁴ defects per cm², in eV", "methods_and_checks": ["Plane-wave PAW DFT, with waves that fade out about a cutoff of 510 eV and end at 561, a shifted 2×2×1 k-mesh and 0.2 eV of Gaussian smearing, extrapolated to none. The meta-GGA r²SCAN relaxed all the atoms, and so did the screened hybrid HSE06 for a defect that was put over 3.5 Å into the oxide. The other values, with the meta-GGA LAK's and the GGA PBEsol's, are single points on r²SCAN's structures. Each functional's last run had a search for lower electronic states, and a free spin unless a note says otherwise. A hybrid gives the oxide the widest gap of these, and is the least suited to the metal. Against 10 measured barriers for electrons, in stacks with stoichiometric interfaces, HSE06 was 1.34 eV off on average (42% of their size), mostly too low. That failed our check, as it did no better between like cases than predicting no change. Against 8 measured barriers for electrons, in stacks with oxidised interfaces, HSE06 was 0.80 eV off on average (25% of their size), mostly too low. That failed our check, as it did no better between like cases than predicting no change. A defect's shift of the barrier had the measured sign in 9 of 9 cases in HSE06, as a median over sites, though 7 of those medians were under 0.1 eV. No formation energy or size of a shift was checked. The members also differ in their sites' own bonding. Each stack has its own density, of 6 to 11 × 10¹³ defects per cm², and no energy is corrected to a lone defect."], "members": [{"member": "Mo(110) with 5.6 more O per nm², on the oxide's (010) face, 3.0 Å from the electrode's outer plane at interface 1, in the monoclinic HfO₂, where Hf91 had seven O", "note": "In r²SCAN O79 has left its site, 1.9 Å from the electrode's outer plane at interface 1, for a place 1.7 Å away and 1.3 Å from the electrode's outer plane at interface 1. So the values are of the defect together with that rearrangement. The barrier's shift is this form's, and not the defect's in general. In r²SCAN another form, in which no atom has left its site, is 0.18 eV higher, and at this cell's density shifts it by +0.19 eV instead of +0.05.", "HSE06": 0.04, "LAK": 0.04, "r²SCAN": 0.05, "PBEsol": 0.04}, {"member": "Mo(110), on the oxide's (010) face, 2.6 Å from the electrode's outer plane at interface 1, where Hf84 had five O and one Mo", "HSE06": 0.11, "LAK": 0.1, "r²SCAN": 0.1, "PBEsol": 0.09}, {"member": "TiN(001) with 3.7 more O per nm², on the oxide's (010) face, 2.8 Å from the electrode's outer plane at interface 1, where Hf131 had six O", "HSE06": 0.28, "LAK": 0.25, "r²SCAN": 0.24, "PBEsol": 0.2}, {"member": "TiN(001) with 7.5 more O per nm², on the oxide's (010) face, 3.1 Å from the electrode's outer plane at interface 1, in the monoclinic HfO₂, where Hf130 had seven O", "note": "In r²SCAN the bonding also changed over 5 Å from the defect (N99–Ti103), which is particular to this model, and the bands' shifts include that dipole.", "HSE06": 0.18, "LAK": 0.15, "r²SCAN": 0.15, "PBEsol": 0.13}, {"member": "TiN(001), on the oxide's (010) face, 2.8 Å from the electrode's outer plane at interface 1, where Hf136 had seven O", "note": "The clean oxide has filled states of its own in its gap, 0.6 eV under the Fermi level in r²SCAN. The electrode has drawn O outwards, so that the oxide's outer layers are rebuilt and have O vacancies of their own. ", "HSE06": 0.3, "LAK": 0.28, "r²SCAN": 0.27, "PBEsol": 0.22}, {"member": "Ti₃AlC(001), on the oxide's (001) face, 2.9 Å from the electrode's outer plane at interface 1, where Hf114 had six O", "note": "In PBEsol the oxide's inner atoms hold a little charge at the Fermi level, in the tails of the electrode's states or in states of their own. With a free spin HSE06 makes a false magnet of this electrode (0.12 μB on its average atom), so its values here have no spin.", "HSE06": 0.19, "LAK": 0.21, "r²SCAN": 0.2, "PBEsol": 0.15}], "agreement": {"margin": 0.02, "all methods": {"on_each_member's_sign": {"agree": 6, "disagree": 0}, "on_each_pair's_order": {"agree": 13, "disagree": 0, "too_close_to_tell": 2}}, "LAK against HSE06": {"on_each_member's_sign": {"agree": 6, "disagree": 0}, "on_each_pair's_order": {"agree": 13, "disagree": 0, "too_close_to_tell": 2}, "mean_difference": -0.0117, "mean_absolute_difference_as_percent_of_the_mean_size": 10.0, "mean_absolute_difference_in_changes_between_members_as_percent_of_their_mean_size": 19.2}, "r²SCAN against HSE06": {"on_each_member's_sign": {"agree": 6, "disagree": 0}, "on_each_pair's_order": {"agree": 13, "disagree": 0, "too_close_to_tell": 2}, "mean_difference": -0.015, "mean_absolute_difference_as_percent_of_the_mean_size": 11.8, "mean_absolute_difference_in_changes_between_members_as_percent_of_their_mean_size": 21.4}, "PBEsol against HSE06": {"on_each_member's_sign": {"agree": 6, "disagree": 0}, "on_each_pair's_order": {"agree": 13, "disagree": 0, "too_close_to_tell": 2}, "mean_difference": -0.045, "mean_absolute_difference_as_percent_of_the_mean_size": 24.5, "mean_absolute_difference_in_changes_between_members_as_percent_of_their_mean_size": 32.4}}}]}